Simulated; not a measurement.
{"formula": "SrCN2", "space_group": "R-3m", "property": "relaxed structure and ground state", "method": {"name": "BLYP", "program": "dft", "in_general": "The crystal is relaxed with density functional theory in a plane-wave PAW code, using BLYP, a GGA functional, with spin. DFT starts from a learned potential's guess (PET-MAD or PET-OMat) where that lies near the starting structure, and from the starting structure too where the guess goes far. A few collinear magnetic orders are tried wherever a moment survives, and the relaxation keeps the starting symmetry unless such an order lowers it. All this is at 0 K, for perfectly ordered crystals, without zero-point energy, spin–orbit coupling, a Hubbard U or long-range dispersion forces."}, "values": {"volume_Å3_per_atom": 18.04, "density_g_per_cm3": 2.94, "formation_energy_eV_per_atom": -0.903, "band_gap_eV": 3.13, "least_direct_gap_eV": 4.03, "magnetic_order": "none"}, "structure": {"cell": {"a": 4.044, "c": 15.286}, "sites": [["Sr", "3a", 0, 0, 0], ["C", "3b", 0, 0, 0.5], ["N", "6c", 0, 0, 0.419]], "relaxed_in": "BLYP", "starting_structure": "a measured one from the Crystallography Open Database", "before_relaxation": {"space_group": "R-3m", "cell": {"a": 3.973, "c": 15.028}, "sites": [["Sr", "3a", 0, 0, 0], ["C", "3b", 0, 0, 0.5], ["N", "6c", 0, 0, 0.418]]}}, "measured": ["Measured at an unlisted temperature: a = 3.973 Å and c = 15.028 Å (Liao and Dronskowski, Acta Crystallographica E, 2004; COD 2204347). The relaxed volume is 5.4% larger. In the measured cell, the relaxed fractional coordinates put every atom within 0.02 Å of its measured place."], "notes_on_the_results": {"notes": ["Relaxed SrCN₂: space group R-3m, 4 atoms in the primitive cell, 18.04 Å³ per atom, 2.94 g/cm³", "Neighbours: Sr has 6 N at 2.68 Å [SrN₆ octahedron, angles 82 to 98°]. C has 2 N at 1.24 Å (180° apart). N has 1 C at 1.24 Å and 3 Sr at 2.68 Å.", "Formation energy: −0.903 eV per atom, from fcc Sr (space group Fm-3m), graphite (space group P6_3/mmc) and N₂ molecules.", "Magnetism: no moments survive from a start with parallel spins.", "Band gap (BLYP): 3.13 eV, indirect, from the zone-boundary point k = (0, 0, 1.5) to Γ. The least direct gap is 4.03 eV, at Γ. Here k is in the reciprocal axes of the conventional cell."]}, "run_times": {"this_calculation": ["BLYP single point, 2 runs (4 atoms): 3 s (196 k-points, spin-polarised) and 3 s (675 k-points) on 4 vCPUs (AMD EPYC).", "BLYP relaxation (4 atoms, 196 k-points, 6 steps): 4 s on 4 vCPUs (AMD EPYC).", "BLYP single point with band energies, 2 runs (4 atoms, 196 k-points): 3 s (bands at 24 k-points) and 4 s (bands at 91 k-points) on 4 vCPUs (AMD EPYC).", "Together these used 68 vCPU-seconds."]}}